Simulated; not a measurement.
{"formula": "Eu2O2(CN2)", "space_group": "P-3m1", "property": "magnetic ordering temperature, exchange couplings and magnons", "method": {"name": "r²SCAN+U (U = 5.4 eV on Eu) linear response, with a classical Monte Carlo", "program": "The DFT code and UppASD 6.0.2", "known_error": "Our tests had too few crystals with such spins to give its error."}, "notes": ["These values belong to the calculated collinear order, which may well not be the real one, and another order would have others.", "The spins are turned slightly, with all the electrons free to relax, and the energy is mapped on E = −Σ J e·e over pairs of unit vectors, so a positive J favours parallel spins.", "The response is on a k-mesh of 243 points, with 82 empty bands and a smearing of 0.05 eV.", "The Curie–Weiss temperature is much rougher than an ordering temperature, and can have the wrong sign where couplings compete.", "The remaining notes are on the crystal's structure and ground state.", "r²SCAN can make the volume of a compound of divalent Eu 5% too small. It also binds trivalent Eu too weakly, by about 0.6 eV for each Eu atom beyond its usual error, in our test against measurement.", "r²SCAN can choose the wrong magnetic order in a metal."], "caution": "Some of these results are doubtful; see the notes after them.", "structure": {"cell": {"a": 3.812, "c": 8.202}, "sites": [["Eu", "2d", "1/3", "2/3", 0.3188], ["C", "1a", 0, 0, 0], ["O", "2d", "1/3", "2/3", 0.6034], ["N", "2c", 0, 0, 0.1497]], "relaxed_in": "r²SCAN", "starting_structure": "a calculated one from the Materials Project"}, "values": {"curie_temperature_K": null}, "ground_state": {"method": "r²SCAN", "program": "dft", "energy_above_hull_meV_per_atom": 0, "magnetic_order": "ferromagnetic", "kind_of_order_is_decided_in_this_method": false}, "notes_on_the_results": {"notes": ["None of the figures below is given as a value, since its Eu has the moment of the trivalent ion, whose real orbital moment cancels its spin, so that the real crystal may lack the model's spins on Eu.", "In this calculation it is an insulator. Its spins are Eu 6.00 μB, with what they induce around them.", "The chief couplings in meV, each with the first atom's number of such neighbours: Eu–Eu −0.15 (3 at 3.70 Å), +0.04 (6 at 3.81 Å), −0.01 (3 at 5.31 Å), −0.02 (3 at 5.67 Å), −0.04 (3 at 6.84 Å).", "All of one atom's couplings add up to: Eu −0.39 meV. The model fades them out between 7 and 14 Å, and each sum is of the faded ones, though the chief couplings are given whole.", "Cooled in UppASD, the model ends in another collinear order, 0.65 meV per spin below this order. In that state the Eu–Eu pairs at 3.70 Å that are parallel in this order have a mean cosine of −1.00, and the Eu–Eu pairs at 6.84 Å that are parallel in this order have a mean cosine of −1.00.", "In a classical Monte Carlo (UppASD) the cooled state orders at 2.7 K, against 3.5 K in mean field. That state isn't the collinear order that was calculated. Couplings from small turns may not hold so far from the calculated order, so they suggest only that turning some spins would lower it. The Curie–Weiss temperature is −1.5 K for these classical spins, and would be (S + 1)/S times that for quantum spins S with the same magnons.", "In our tests this response put near neighbours' couplings up to about 4 meV too far in favour of the order that it started from. With couplings as weak as these, that can decide whether the order is stable, and raise its temperature and its magnons' energies and speeds.", "The remaining notes are on the crystal's structure and ground state.", "Its Eu has a moment of about 6 μB, which marks it as trivalent, or nearly so. The real trivalent ion has no moment in its ground state, since its orbital moment, which is left out here, cancels its spin. r²SCAN also puts its one empty majority-spin 4f level at or just above the Fermi level, which closes any real gap or makes it far too narrow.", "The magnetic order is undecided, since the lowest states are too close to rank with confidence.", "The gap depends on the order: in r²SCAN and on the same k-points, another state, with opposed spins and no net moment, has a gap of 0.24 eV.", "r²SCAN puts europium's filled 4f states too high, which often closes a gap, and then makes its magnetic order unreliable. In that functional the crystal's electrons nearly fill whole bands, so the real one may well be a semiconductor."]}, "run_times": {"this_property": ["r²SCAN+U single point (7 atoms, 196 k-points, spin-polarised, light settings): 7 s on 4 vCPUs (AMD EPYC).", "r²SCAN+U single point with exchange couplings (7 atoms, 243 k-points, spin-polarised): 83 s on 16 vCPUs (AMD EPYC).", "UppASD, classical Heisenberg Monte Carlo temperature scan with the model's ground state (2 spins and 227 couplings per cell, supercells of some thousands of spins): 28 s on 16 vCPUs (AMD EPYC).", "Together these used 30 vCPU-minutes."]}}